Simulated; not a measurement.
{"formula": "Na2CuCl4", "space_group": "C2/m", "property": "relaxed structure and formation energy", "method": {"name": "r²SCAN+U (U = 3 eV on Cu)", "program": "dft", "known_error": "On oxides, oxysalts and halides of mono- and divalent Cu in our tests, each left out of the fit of its elements' energies, it missed measured formation enthalpies by 0.02 eV per atom on average. Its competing phases and elements may have used any of our builds. Put on one zero, their energies agreed within 0.13 meV per atom in nine of ten, but about one magnetic run in fifty ended in another state."}, "notes": ["A learned potential took the relaxation's first steps, and DFT finished it. No distortion of lower symmetry was looked for, except any that an order of spins or orbitals brings, so the crystal may be unstable against one.", "The hull is built from a list of measured and predicted phases of these elements, in the same method. Most of those were relaxed by a learned potential and then loosely by DFT, which in a few left the potential's cell as it was.", "The energies of the metals with a U, and of O₂, F₂ and Cl₂, each have a shift that is fitted to measured formation enthalpies.", "A label such as Cl1 counts that element's sites, in the structure's order.", "The formation energy is relative to bcc Na, Cu's fitted energy and Cl₂'s fitted energy.", "Its gap is called direct or indirect in the zone of the magnetic cell, which is twice as large as the crystal's primitive cell and folds its bands.", "In our tests on five chlorides and bromides, the gap in r²SCAN with a U was up to 1.5 eV too narrow.", "r²SCAN+U can choose the wrong magnetic order, or give one to a crystal that really has none."], "caution": "Some of these results are doubtful; see the notes after them.", "structure": {"cell": {"a": 7.979, "b": 10.749, "c": 3.877, "beta": 90.78}, "sites": [["Na", "4e", 0.25, 0.25, 0], ["Cu", "2c", 0, 0, 0.5], ["Cl", "4h", 0, 0.2184, 0.5], ["Cl", "4i", 0.2199, 0, 0.8851]], "relaxed_in": "r²SCAN+U (U = 3 eV on Cu)", "before_relaxation": {"source": "a calculated one, made by putting other elements into a structure from the Materials Project or the Crystallography Open Database and relaxing it with the learned potential PET-OMat", "space_group": "C2/m", "cell": {"a": 8.082, "b": 10.763, "c": 4.017, "beta": 91.45}, "sites": [["Na", "4e", 0.25, 0.25, 0], ["Cu", "2c", 0, 0, 0.5], ["Cl", "4h", 0, 0.2179, 0.5], ["Cl", "4i", 0.2226, 0, 0.8644]]}}, "values": {"formation_energy_eV_per_atom": -1.498, "energy_above_hull_meV_per_atom": 15, "band_gap_eV": 1.66, "gap_is_direct": false, "least_direct_gap_eV": 1.77, "density_g_per_cm3": 2.51, "volume_Å3_per_atom": 23.75, "magnetic_order": "antiferromagnetic", "kind_of_order_is_decided_in_this_method": true, "net_moment_μB_per_formula_unit": 0.0, "dimensions_of_bonding": 3, "is_polar": false, "nearest_neighbours_Å": {"Cu–Cl": 2.29, "Na–Cl": 2.73}, "neighbours": {"Na": "6 Cl (2 at 2.73, 2 at 2.78 and 2 at 2.82 Å) [NaCl₆ octahedron, angles 73 to 107°]", "Cu": "6 Cl (2 at 2.29, 2 at 2.35 and 2 at 2.98 Å) [CuCl₆ octahedron, uneven bonds, angles 86 to 94°]", "Cl1": "1 Cu at 2.35 Å and 4 Na (2 at 2.78 and 2 at 2.82 Å)", "Cl2": "2 Cu at 2.29 and 2.98 Å and 2 Na at 2.73 Å"}, "shortest_distances_of_other_pairs_Å": {"Na–Cu": 3.85, "Na–Na": 3.88, "Cu–Cu": 3.88}, "lowest_mixture_of_other_formulas": [{"formula": "NaCl", "space_group": "Fm-3m", "share_of_atoms": 0.571, "formation_energy_eV_per_atom": -2.086, "structure_is_from": "the Materials Project"}, {"formula": "CuCl2", "space_group": "C2/m", "share_of_atoms": 0.429, "formation_energy_eV_per_atom": -0.75, "structure_is_from": "the Materials Project"}], "energy_above_that_mixture_meV_per_atom": 15}, "notes_on_the_results": {"notes": ["Through its 6 Cl, Na shares edges with 4 Na and 4 Cu, and corners with 6 Na (Na–Cl–Na 159 to 166°). Through its 6 Cl, Cu shares edges with 8 Na and 2 Cu.", "Another structure of this formula, one built by analogy with a form of Cs₂CuCl₄, in space group Pnma, lies 59 meV per atom above the crystal.", "Occupations of the d shells' natural orbitals, out of 1 for each spin, with U = 3 eV on Cu: Cu, majority 1.00 × 3, 0.99 × 2 and minority 1.00 × 3, 0.99, 0.44.", "The electrons with a U may settle in several states, and this is the lowest that a search found in this cell."]}, "run_times": {"relaxation_and_ground_state": ["r²SCAN+U single point, 11 runs: from 6 s (7 atoms, 54 k-points, light settings) to 23 s (7 atoms, 240 k-points, spin-polarised) on 4 vCPUs (Intel Xeon), summing to 2.1 min.", "r²SCAN+U single point, 4 runs (spin-polarised): from 5 s (14 atoms, 32 k-points, light settings) to 17 s (14 atoms, 128 k-points) on 16 vCPUs, summing to 36 s.", "r²SCAN+U search for the lowest filling of the orbitals, 2 runs (spin-polarised, light settings): 7 s (7 atoms, 16 k-points) and 9 s (14 atoms, 8 k-points) on 4 vCPUs (Intel Xeon).", "r²SCAN+U relaxation (7 atoms, 54 k-points, spin-polarised, 5 steps): 14 s on 4 vCPUs (Intel Xeon).", "r²SCAN+U single point with band energies, 2 runs (14 atoms, 128 k-points, spin-polarised): 31 s (bands at 25 k-points) and 32 s (bands at 76 k-points) on 16 vCPUs (Intel Xeon).", "Together these used 37 vCPU-minutes."]}}